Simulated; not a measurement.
{"formula": "Pt2Si3", "space_group": "P6_3/mmc", "property": "Raman spectrum", "method": {"name": "harmonic modes at Γ, from force constants by perturbation theory in r²SCAN", "program": "The DFT code, with our own scripts for the modes and their symmetries", "known_error": "In our tests on 8 metals, half of 23 measured Raman lines were met within 2.1%, but three were 13 to 15% off."}, "notes": ["Only a few kinds of bond are examined in naming a mode's motion, so it may also stretch others.", "The lines' areas aren't calculated.", "A negative frequency is an imaginary one.", "The k-points can move a metal's low modes far: in our tests a denser mesh raised one by half in one metal, and made a large imaginary one real in another.", "The values leave out spin–orbit coupling."], "caution": "Some of these results are doubtful; see the notes after them.", "structure": {"cell": {"a": 3.91, "c": 12.011}, "sites": [["Pt", "4f", "1/3", "2/3", 0.1369], ["Si", "2b", 0, 0, 0.25], ["Si", "4f", "1/3", "2/3", 0.5648]], "relaxed_in": "r²SCAN", "starting_structure": "a calculated one from the Materials Project"}, "values": {"lines_allowed_by_symmetry": 7, "strongest_line_cm-1": null, "strongest_line_percent_of_area": null, "strongest_line_efficiency_1e-9_per_cm_per_sr": null, "total_efficiency_1e-9_per_cm_per_sr": null, "lines": [{"frequency_cm-1": -26, "symmetry": "E1g", "kinetic_energy_and_motion": "Pt 94%"}, {"frequency_cm-1": 46, "symmetry": "E2g", "kinetic_energy_and_motion": "Pt 90%"}, {"frequency_cm-1": 184, "symmetry": "A1g", "kinetic_energy_and_motion": "Pt 99%"}, {"frequency_cm-1": 238, "symmetry": "E2g", "kinetic_energy_and_motion": "Si 96%; stretches Pt–Si"}, {"frequency_cm-1": 340, "symmetry": "A1g", "kinetic_energy_and_motion": "Si 99%"}, {"frequency_cm-1": 344, "symmetry": "E2g", "kinetic_energy_and_motion": "Si 93%; stretches Pt–Si"}, {"frequency_cm-1": 349, "symmetry": "E1g", "kinetic_energy_and_motion": "Si 94%; stretches Pt–Si"}], "optical_modes_by_where_symmetry_allows_them": {"Raman": "2A1g + 2E1g + 3E2g", "infrared": "2A2u + 2E1u", "neither Raman nor infrared": "3B1g + 2B2u + 2E2u"}}, "ground_state": {"method": "r²SCAN", "program": "dft", "energy_above_hull_meV_per_atom": 17, "magnetic_order": "none"}, "notes_on_the_results": {"notes": ["In r²SCAN the crystal has no gap, so any laser would be in resonance.", "The lowest frequency is too near zero to tell whether the crystal would distort, since for such a vibration a real one under 30 cm⁻¹ can't be told from an imaginary one.", "An imaginary mode, E2u at 18i cm⁻¹, isn't Raman-active, and so isn't among the lines.", "Its harmonic spectrum, by frozen waves, has a mode of 25i cm⁻¹ at Γ, so the crystal may distort at 0 K, and all of this is for the undistorted structure."]}, "run_times": {"this_property": ["r²SCAN DFPT Γ-point phonons with their ground state (10 atoms, 676 k-points): 3.4 min on 16 vCPUs (AMD EPYC)."]}}